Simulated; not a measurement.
{"formula": "LaMgFe4", "space_group": "F-43m", "property": "magnetocrystalline anisotropy and orbital moments", "method": {"name": "r²SCAN with spin–orbit coupling, by second variation with a local stand-in for r²SCAN's exchange–correlation kernel in the spins' response", "program": "dft", "known_error": "We haven't tested its orbital moments against measurements."}, "notes": ["Orbital moments are means over a site's atoms, within atomic spheres, in second variation, and positive where parallel to the atom's spin.", "The finest k-mesh has 343 points, with 65 empty bands and a smearing of 0.1 eV.", "The remaining notes are on the crystal's structure and ground state.", "r²SCAN puts the magnetic metals Cr, Fe and Co too low in energy beside many of their compounds, so one that has been made can seem unstable, most of all where that element is among its competing phases.", "r²SCAN can give a metal moments that are too large, or that the real one lacks, and can choose the wrong order."], "structure": {"cell": {"a": 7.308}, "sites": [["La", "4a", 0, 0, 0], ["Mg", "4c", 0.25, 0.25, 0.25], ["Fe", "16e", 0.6223, 0.6223, 0.6223]], "relaxed_in": "r²SCAN", "starting_structure": "a calculated one from the Alexandria database"}, "values": {"anisotropy_constant_MJ_per_m3": null, "spin_magnetisation_T": 1.11, "orbital_moments_μB": {"spins along a": {"La": -0.013, "Fe": 0.035}}}, "ground_state": {"method": "r²SCAN", "program": "dft", "energy_above_hull_meV_per_atom": 224, "magnetic_order": "ferromagnetic"}, "notes_on_the_results": {"notes": ["Spin–orbit coupling is added to the collinear state by second variation. In r²SCAN the spin moments within atomic spheres are La −0.32, Mg −0.18, Fe 2.68 μB.", "The crystal and its order are cubic, so to second order in the coupling no direction is favoured. The fourth-order constant that is left isn't calculated. In a metal it is usually some hundredths of a MJ/m³, but can be much more where an atom has a large orbital moment."]}, "run_times": {"this_property": ["r²SCAN single point with force-theorem magnetic anisotropy (6 atoms, 7×7×7 k-mesh, spin-polarised): 43 s on 4 vCPUs (Intel Xeon)."]}}